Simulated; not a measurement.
{"formula": "BaMg2MnH8", "space_group": "P-3m1", "property": "refractive index and optical absorption", "method": {"name": "r²SCAN by independent particles, moved to HSE06's gap, without excitons, local fields, phonons or spin–orbit coupling", "program": "dft", "known_error": "We have no test on magnets, and in our tests on 54 other crystals with direct gaps over 1.2 eV, it missed the refractive index measured below the gap by 3% on average."}, "notes": ["The onsets share the error of HSE06's gap. In our tests on 44 magnetic insulators of 3d metals, HSE06 missed the measured gap, mostly an edge of absorption, by 0.7 eV on average, and was usually too wide.", "The remaining notes are on the crystal's structure and ground state.", "r²SCAN can choose the wrong magnetic order, or give one to a crystal that really has none."], "caution": "Some of these results are doubtful; see the notes after them.", "structure": {"cell": {"a": 4.636, "c": 6.826}, "sites": [["Ba", "1a", 0, 0, 0], ["Mg", "2d", "1/3", "2/3", 0.3881], ["Mn", "1b", 0, 0, 0.5], ["H", "2d", "1/3", "2/3", 0.108], ["H", "6i", 0.1669, 0.8331, 0.6326]], "relaxed_in": "r²SCAN", "starting_structure": "a calculated one, made by putting other elements into a structure from the Materials Project or the Crystallography Open Database and relaxing it with the learned potential PET-OMat"}, "values": {"refractive_index_at_long_wavelengths": 1.97, "electronic_permittivity": 3.87, "refractive_index_at_589_nm": 2.03, "refractive_index_at_589_nm_by_polarisation": {"across c": 2.03, "along c": 2.02}, "birefringence_at_long_wavelengths": 0.014, "birefringence_at_589_nm": 0.026, "abbe_number": 20, "onset_of_direct_absorption_at_1_per_μm_eV": 3.03, "onset_above_band_gap_eV": 0.19, "onset_of_direct_absorption_at_10_per_μm_eV": 4.53, "direct_absorption_at_589_nm_per_μm": 0, "efficiency_of_an_ideal_solar_cell_0.5_μm_thick_by_direct_absorption_percent": 2.9}, "ground_state": {"method": "r²SCAN", "program": "dft", "energy_above_hull_meV_per_atom": 0, "magnetic_order": "antiferromagnetic"}, "notes_on_the_results": {"notes": ["Every transition is moved up by 1.69 eV, which makes the least direct gap 2.94 eV, as in HSE06. The band gap in HSE06 is 2.84 eV, and without phonons nothing is absorbed between the two.", "The transition across r²SCAN's least direct gap is forbidden or nearly so: its Kane energy 2|p|²/m is under 0.01 eV. No transition at that point up to 3.0 eV higher has a mean Kane energy of 1 eV.", "Some polarisation reaches 1 per μm at 3.01 eV, but from 3.35 to 3.63 eV none does, and only at 3.71 eV do they all. By axis, it is first reached at 3.02 eV across c and 3.71 eV along c. In between, the strongest absorption falls back to 0.05 per μm, at 3.41 eV.", "Up to 10 eV, the mean ε₂, smoothed by 0.1 eV, has 5 peaks, of which the lowest in energy and the most prominent are 0.55 at 3.1 eV, 0.49 at 3.8 eV, 1.2 at 4.6 eV and 7.0 at 9.0 eV.", "Sunlight (AM1.5G) offers 2.8 mA/cm² above the band gap of 2.84 eV, of which a film 500 nm thick on a mirror, with no reflection at its front, absorbs 1.3 by direct transitions. With only the radiative loss of a perfect absorber with that gap, a film's efficiency would be 2.9%. That is as uncertain as the absorption near the edge.", "The shift exceeds the gap that it corrects, so the strength of the absorption near the edge is uncertain. Where that absorption is strong, the index is uncertain too, even at long wavelengths. In a magnet one shift for all transitions is crude, and those within an ion's own shell, which colour many such crystals, are missing.", "The order of its spins splits polarisations that the given structure makes alike, so the spread of the onsets is unsure, and the birefringence may owe something to that order.", "A weaker band lies below the main absorption, and the onset at 1 per μm may be either's.", "The remaining notes are on the crystal's structure and ground state.", "Without a U, the gap in r²SCAN of a compound with moments on an open d shell can be several times too narrow."]}, "run_times": {"this_property": ["HSE06 single point with band energies (24 atoms, 36 k-points, bands at 5 k-points, spin-polarised): 40 s on 16 vCPUs (AMD EPYC).", "r²SCAN single point with independent-particle optics (24 atoms, 256 k-points, 134 bands, k·p interpolation between the k-points, spin-polarised): 91 s on 16 vCPUs (AMD EPYC).", "r²SCAN single point with independent-particle optics (24 atoms, 256 k-points, 1 k-point for the optics, 50 empty bands, spin-polarised): 34 s on 16 vCPUs (AMD EPYC).", "Together these used 44 vCPU-minutes."]}}